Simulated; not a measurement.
{"formula": "Mg3ZnO4", "space_group": "Cm", "property": "Seebeck coefficient against doping and temperature", "of": {"carriers": "holes"}, "method": {"name": "Boltzmann equation at a constant relaxation time, on HSE06's bands with spin–orbit coupling, as our own script fitted them to its levels and r²SCAN's", "program": "The DFT code and BoltzTraP2 26.3.1"}, "notes": ["BoltzTraP2 interpolated the bands from 292 k-points that symmetry leaves distinct, and misses further points near the edges by about 2 meV.", "Each mass is that of one parabolic band with as many holes and the same conductivity or Seebeck coefficient.", "The values without an axis are for grains of all orientations side by side. In so low a symmetry the axes are the conductivity's principal ones, which are found anew at each doping and temperature.", "While one sign of carrier conducts, the coefficient depends on how the relaxation time changes with energy, and not on its length. The second set of values has scattering in proportion to the density of states, which in doped crystals missed measurements by more, nearly always falling short, and sometimes had the wrong sign.", "Doping only moves the Fermi level in the static crystal's bands, which is crude at 10²¹ per cm³. Phonon drag and polarons are left out, and whether the crystal can be so doped or so heated isn't calculated.", "The remaining notes are on the crystal's structure and ground state.", "The gap in r²SCAN is typically 20 to 30% too narrow, by our tests."], "caution": "Some of these results are doubtful; see the notes after them.", "structure": {"cell": {"a": 11.656, "b": 3.274, "c": 5.655, "beta": 119}, "sites": [["Mg", "2a", 0, 0, 0], ["Mg", "2a", 0.2488, 0, 0.915], ["Mg", "2a", 0.498, 0, 0.5028], ["Zn", "2a", 0.7461, 0, 0.4172], ["O", "2a", 0.0554, 0, 0.723], ["O", "2a", 0.3032, 0, 0.3046], ["O", "2a", 0.5503, 0, 0.2197], ["O", "2a", 0.8053, 0, 0.8086]], "relaxed_in": "r²SCAN", "starting_structure": "an ordered model of a disordered alloy, made by putting other elements into a structure from the Materials Project or the Crystallography Open Database and relaxing it with the learned potential PET-OMat"}, "values": {"net_doping_per_cm3": [1e+18, 1e+19, 1e+20, 1e+21], "seebeck_coefficient_microvolt_per_K": {"300 K": [649, 452, 268, 136], "600 K": [786, 588, 392, 209], "900 K": [842, 644, 446, 253]}, "seebeck_coefficient_with_scattering_by_density_of_states_microvolt_per_K": {"300 K": [538, 341, 154, 44], "600 K": [676, 478, 284, 122], "900 K": [758, 560, 364, 184]}, "seebeck_coefficient_by_axis_microvolt_per_K": {"best conducting": {"300 K": [598, 400, 213, 172], "600 K": [827, 628, 430, 232], "900 K": [860, 662, 463, 265]}, "second": {"300 K": [753, 556, 362, 85], "600 K": [731, 533, 338, 167], "900 K": [804, 606, 409, 224]}, "third": {"300 K": [679, 482, 293, 137], "600 K": [798, 600, 403, 217], "900 K": [854, 656, 458, 264]}}, "conductivity_over_relaxation_time_1e18_per_ohm_m_s": {"300 K": [0.014, 0.14, 1.3, 10], "600 K": [0.0097, 0.097, 0.96, 8.8], "900 K": [0.008, 0.08, 0.8, 7.6]}, "conductivity_over_relaxation_time_by_axis_1e18_per_ohm_m_s": {"best conducting": {"300 K": [0.026, 0.26, 2.2, 15], "600 K": [0.014, 0.14, 1.4, 14], "900 K": [0.013, 0.13, 1.3, 13]}, "second": {"300 K": [0.011, 0.11, 1.2, 11], "600 K": [0.011, 0.11, 1.1, 8.2], "900 K": [0.0075, 0.075, 0.73, 6.5]}, "third": {"300 K": [0.0053, 0.053, 0.52, 4.6], "600 K": [0.0042, 0.042, 0.42, 3.9], "900 K": [0.0037, 0.037, 0.37, 3.6]}}, "fermi_level_below_the_valence_band_top_eV": {"300 K": [-0.13, -0.07, 0.0, 0.08], "600 K": [-0.33, -0.21, -0.09, 0.04], "900 K": [-0.56, -0.39, -0.21, -0.02]}, "conductivity_mass_in_electron_masses": {"300 K": [2.0, 2.0, 2.1, 2.7], "600 K": [2.9, 2.9, 2.9, 3.2], "900 K": [3.5, 3.5, 3.5, 3.7]}, "seebeck_mass_in_electron_masses": {"300 K": [3.3, 3.4, 3.7, 5.3], "600 K": [4.8, 4.8, 4.9, 5.2], "900 K": [4.9, 5.0, 5.0, 5.0]}, "highest_power_factor_over_relaxation_time_1e10_W_per_m_K2_s": {"300 K": 19, "600 K": 38, "900 K": 49}, "doping_at_that_power_factor_per_cm3": {"300 K": 1e+21, "600 K": 1e+21, "900 K": 1e+21}, "seebeck_coefficient_at_that_power_factor_microvolt_per_K": {"300 K": 136, "600 K": 209, "900 K": 253}, "gap_of_these_bands_eV": 4.32}, "ground_state": {"method": "r²SCAN", "program": "dft", "energy_above_hull_meV_per_atom": 82, "magnetic_order": "none"}, "notes_on_the_results": {"notes": ["The bands are r²SCAN's, corrected by a fit to HSE06's own levels at 66 k-points. Near the edges the fit misses a point that is left out of it by about 4 meV, on average.", "The bands have a gap of 4.32 eV, against a gap of 3.21 eV in r²SCAN with spin–orbit coupling.", "Within 0.3 eV of their top, the valence bands have maxima at Γ (one valley) and at Γ (one valley, 0.17 eV lower).", "The highest power factor is sought among the dopings of 10¹⁷ to 10²¹ per cm³ that give the coefficient the carriers' own sign, and leave the Fermi level within 0.5 eV of the gap. At 300, 600 and 900 K it is still rising at one of those limits.", "The remaining notes are on the crystal's structure and ground state.", "Another structure of this formula, one from the Materials Project in space group Pm-3m, lies 60 meV per atom below the crystal."], "on_the_method": {"known_error": "In our only tests with gaps over 1 eV in r²SCAN, on three oxides and TiCoSb, whose gaps reach 2.2 eV, it fell short of all 14 measured coefficients, typically by a third."}}, "run_times": {"this_property": ["r²SCAN+SOC single point with band energies, 5 runs (8 atoms, 96 k-points): from 6 s (bands at 20 k-points) to 15 s (bands at 149 k-points) on 16 vCPUs (AMD EPYC), summing to 46 s.", "Gaussian-process model of a hybrid's correction to the bands, 3 runs: 3 to 4 s each on 4 vCPUs, summing to 10 s.", "HSE06+SOC single point with band energies, 2 runs (8 atoms, 48 k-points, light settings): 61 s (bands at 20 k-points) and 71 s (bands at 28 k-points) on 16 vCPUs (AMD EPYC).", "BoltzTraP2, band interpolation and Boltzmann transport (8 atoms, 16 bands, 292 irreducible k-points): 13 s on 4 vCPUs (Intel Xeon).", "BoltzTraP2, band interpolation and search for valleys (8 atoms, 16 bands, 292 irreducible k-points): 6 s on 4 vCPUs (Intel Xeon).", "Together these used 49 vCPU-minutes."]}}